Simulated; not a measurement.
{"formula": "C13H11BF2N2O", "space_group": "P-1", "property": "electric field gradients and quadrupole couplings", "method": {"name": "r²SCAN+rVV10", "program": "dft", "known_error": "In our tests on 74 crystals, 83 quadrupole couplings of various elements lay typically 10% from the measured ones, and within 25% four times in five, though small ones can be far off."}, "notes": ["The gradients are for atoms at rest. Vzz is the tensor's principal value of largest size. A coupling is the size of eQVzz/h, for the isotope's tabulated quadrupole moment Q (Stone, IAEA, INDC(NDS)-0833, 2021). A site's number counts its element's sites in the structure's order.", "Our tests had no ²H, and no ¹⁴N in a molecule. Where water or a CH₃, NH₃ or NH₄ group turns, a measured coupling is an average, and can be far smaller.", "The remaining notes are on the crystal's structure and ground state.", "In a crystal of molecules, the gap in r²SCAN+rVV10 was typically 35 to 45% narrower than by G₀W₀ in our tests."], "values": {"sites": {"C1": {"Vzz_1e21_V_per_m2": 2.8, "asymmetry": 0.45}, "C2": {"Vzz_1e21_V_per_m2": -3.43, "asymmetry": 0.5}, "C3": {"Vzz_1e21_V_per_m2": 2.89, "asymmetry": 0.64}, "C4": {"Vzz_1e21_V_per_m2": 2.75, "asymmetry": 0.44}, "C5": {"Vzz_1e21_V_per_m2": 3.07, "asymmetry": 0.09}, "C6": {"Vzz_1e21_V_per_m2": 2.73, "asymmetry": 0.25}, "C7": {"Vzz_1e21_V_per_m2": 3.75, "asymmetry": 0.07}, "C8": {"Vzz_1e21_V_per_m2": 2.44, "asymmetry": 0.37}, "C9": {"Vzz_1e21_V_per_m2": 4.03, "asymmetry": 0.15}, "C10": {"Vzz_1e21_V_per_m2": 3.01, "asymmetry": 0.55}, "C11": {"Vzz_1e21_V_per_m2": 2.93, "asymmetry": 0.09}, "C12": {"Vzz_1e21_V_per_m2": 4.09, "asymmetry": 0.14}, "C13": {"Vzz_1e21_V_per_m2": 2.92, "asymmetry": 0.11}, "H1": {"Vzz_1e21_V_per_m2": 2.66, "asymmetry": 0.07, "isotope": "2H", "quadrupole_coupling_size_MHz": 0.184, "highest_NQR_line_MHz": 0.141}, "H2": {"Vzz_1e21_V_per_m2": 2.8, "asymmetry": 0.05, "isotope": "2H", "quadrupole_coupling_size_MHz": 0.194, "highest_NQR_line_MHz": 0.148}, "H3": {"Vzz_1e21_V_per_m2": 2.61, "asymmetry": 0.05, "isotope": "2H", "quadrupole_coupling_size_MHz": 0.18, "highest_NQR_line_MHz": 0.138}, "H4": {"Vzz_1e21_V_per_m2": 2.82, "asymmetry": 0.07, "isotope": "2H", "quadrupole_coupling_size_MHz": 0.195, "highest_NQR_line_MHz": 0.149}, "H5": {"Vzz_1e21_V_per_m2": 2.84, "asymmetry": 0.03, "isotope": "2H", "quadrupole_coupling_size_MHz": 0.196, "highest_NQR_line_MHz": 0.149}, "H6": {"Vzz_1e21_V_per_m2": 2.77, "asymmetry": 0.11, "isotope": "2H", "quadrupole_coupling_size_MHz": 0.192, "highest_NQR_line_MHz": 0.149}, "H7": {"Vzz_1e21_V_per_m2": 2.74, "asymmetry": 0.05, "isotope": "2H", "quadrupole_coupling_size_MHz": 0.19, "highest_NQR_line_MHz": 0.144}, "H8": {"Vzz_1e21_V_per_m2": 2.82, "asymmetry": 0.08, "isotope": "2H", "quadrupole_coupling_size_MHz": 0.195, "highest_NQR_line_MHz": 0.15}, "H9": {"Vzz_1e21_V_per_m2": 2.86, "asymmetry": 0.07, "isotope": "2H", "quadrupole_coupling_size_MHz": 0.198, "highest_NQR_line_MHz": 0.152}, "H10": {"Vzz_1e21_V_per_m2": 2.83, "asymmetry": 0.08, "isotope": "2H", "quadrupole_coupling_size_MHz": 0.196, "highest_NQR_line_MHz": 0.151}, "H11": {"Vzz_1e21_V_per_m2": 2.76, "asymmetry": 0.07, "isotope": "2H", "quadrupole_coupling_size_MHz": 0.19, "highest_NQR_line_MHz": 0.146}, "B": {"Vzz_1e21_V_per_m2": -0.41, "asymmetry": 0.73, "Vzz_axis": "at 56° to its shortest bond (to F)", "isotope": "11B", "quadrupole_coupling_size_MHz": 0.406, "highest_NQR_line_MHz": 0.22}, "O": {"Vzz_1e21_V_per_m2": 12.8, "asymmetry": 0.11, "isotope": "17O", "quadrupole_coupling_size_MHz": 7.93, "highest_NQR_line_MHz": 2.37}, "N1": {"Vzz_1e21_V_per_m2": 5.35, "asymmetry": 0.72, "isotope": "14N", "quadrupole_coupling_size_MHz": 2.65, "highest_NQR_line_MHz": 2.46}, "N2": {"Vzz_1e21_V_per_m2": -9.74, "asymmetry": 0.3, "isotope": "14N", "quadrupole_coupling_size_MHz": 4.82, "highest_NQR_line_MHz": 3.98}, "F1": {"Vzz_1e21_V_per_m2": 14.3, "asymmetry": 0.12}, "F2": {"Vzz_1e21_V_per_m2": 14.3, "asymmetry": 0.12}}}, "structure": {"cell": {"a": 8.6, "b": 8.523, "c": 9.126, "alpha": 64.11, "beta": 89.04, "gamma": 72.31}, "sites": [["C", "2i", 0.0425, 0.2646, 0.0526], ["C", "2i", 0.0963, 0.2912, 0.4354], ["C", "2i", 0.1544, 0.2757, 0.2908], ["C", "2i", 0.1523, 0.0789, 0.0717], ["C", "2i", 0.153, 0.9153, 0.2051], ["C", "2i", 0.182, 0.293, 0.5607], ["C", "2i", 0.2576, 0.7495, 0.2159], ["C", "2i", 0.3113, 0.2674, 0.2427], ["C", "2i", 0.3477, 0.2768, 0.5804], ["C", "2i", 0.3452, 0.9228, 0.9643], ["C", "2i", 0.357, 0.7524, 0.0934], ["C", "2i", 0.4476, 0.2593, 0.327], ["C", "2i", 0.4661, 0.2607, 0.4785], ["H", "2i", 0.0822, 0.7068, 0], ["H", "2i", 0.0748, 0.9185, 0.2987], ["H", "2i", 0.0903, 0.3698, 0.9653], ["H", "2i", 0.1125, 0.303, 0.6583], ["H", "2i", 0.2617, 0.6201, 0.3193], ["H", "2i", 0.3269, 0.2658, 0.125], ["H", "2i", 0.3868, 0.278, 0.6925], ["H", "2i", 0.4194, 0.9328, 0.8651], ["H", "2i", 0.4426, 0.6264, 0.0986], ["H", "2i", 0.4115, 0.7506, 0.4807], ["H", "2i", 0.442, 0.75, 0.7323], ["B", "2i", 0.1237, 0.7138, 0.7043], ["O", "2i", 0.0605, 0.6949, 0.5631], ["N", "2i", 0.0295, 0.2758, 0.2062], ["N", "2i", 0.2463, 0.0835, 0.9531], ["F", "2i", 0.1661, 0.8734, 0.6478], ["F", "2i", 0.2593, 0.5613, 0.7999]], "relaxed_in": "r²SCAN+rVV10", "starting_structure": "a measured one from the Crystallography Open Database"}, "ground_state": {"method": "r²SCAN+rVV10", "program": "dft", "energy_above_hull_meV_per_atom": 226, "magnetic_order": "none"}, "notes_on_the_results": {"notes": ["By Löwdin's projections, B's p orbital along the axis of Vzz holds 0.58 electrons, and the two across it 0.53 each on average. These counts move charge from anions to cations, so they compare only between sites with like neighbours, and to about 0.03 electron. In our tests an imbalance of under 0.2 electron followed the gradient poorly.", "The remaining notes are on the crystal's structure and ground state.", "Its volume ends 7% smaller and its cell's b ends 6% shorter than in the measured structure from which it began. The calculation leaves out thermal and zero-point expansion."]}, "run_times": {"this_property": ["r²SCAN+rVV10 single point with electric field gradients (60 atoms, 80 k-points): 15 s on 16 vCPUs (AMD EPYC).", "r²SCAN+rVV10 single point (60 atoms, 80 k-points): 48 s on 16 vCPUs (AMD EPYC).", "Together these used 17 vCPU-minutes."]}}